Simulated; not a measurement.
{"fragment": "SiF2N(CH3)2", "formula": "SiC2H6NF2", "face": "PtSi(011)", "about": "Part of a network of reactions for the thermal atomic layer deposition of PtSi on itself. The slab was cut from the crystal at rev-vdW-DF2's lattice (a = 5.657, b = 3.626, c = 5.967 Å), and is 8.2 Å thick, with its lowest 50% of atoms held and Si outermost. In rev-vdW-DF2 it had the lowest surface energy of 37 endings of 9 low-index faces that aren't polar, each in its smallest cell, at chemical potentials midway between those of the film's equilibria with its two neighbouring solids. In rev-vdW-DF2's tests of this slab with Cl, CO and an adatom, a finer k-mesh than the energies' moved an energy of adsorption by up to 0.02 eV (1.4%), and more held layers by 0.11 eV (9.7%), where the percentages are of those energies' mean size.", "method": "Plane-wave PAW DFT. rev-vdW-DF2 made the structures and vibrations, from starts that learned potentials proposed, and r²SCAN+rVV10, optB88-vdW and RPBE are single points on those structures. optB88-vdW is close kin to rev-vdW-DF2, so their agreement shows little, and RPBE has no dispersion, so it binds large fragments too weakly. A star marks what is adsorbed. Each fragment is alone in its cell on a clean face, where a film that grows is crowded and rough. Energies are electronic, with no zero-point energy unless they say so. The slab is Pt48Si48, with its lowest 48 atoms held, in a cell of 1.58 nm² by 25 Å, with a dipole correction. Its k-mesh is 2×2 shifted for structures and 2×2 shifted for energies, which are extrapolated from a Gaussian smearing of 0.2 eV. Each energy had a search for lower electronic states. rev-vdW-DF2's also tested for a magnet, and the other methods have spin only where it found one. Free molecules and solids were relaxed in rev-vdW-DF2 too, in cells and meshes of their own, and each method has one cutoff for them and the slab. Atoms count as bonded within 1.22 times the sum of their covalent radii plus 0.1 Å, and hollows of different stacking aren't told apart. Wavenumbers are with the slab held still, so by the reduced mass the stretch of a bond to one of its atoms is too low, by up to about half where that atom is much the lighter.", "search": "The learned potential PET-MAD relaxed 112 starts, which were made by docking it at random sites. It then tried 96 changes to the lowest. Another learned potential relaxed 144 more starts. DFT relaxed 5 of the proposed structures.", "known_errors": ["Against 9 binding energies of H, O and small molecules on Ru, Rh and Ir, derived from measurements, the mean absolute error was 0.33 eV (29% of the mean size) in rev-vdW-DF2, 0.49 (43%) in r²SCAN+rVV10, 0.33 (29%) in optB88-vdW and 0.29 (25%) in RPBE. In rev-vdW-DF2, all of them were too strong. RPBE's error is mostly that of NH₃ and two alkanes, which it binds too weakly or not at all. In rev-vdW-DF2, 7 differences between them of over 0.2 eV (0.61 on average) were 25% off, and 100% had the right sign. So rev-vdW-DF2 missed our pass mark (0.2 eV and 25%, with differences under 50% off and 85% right in sign). Trends between faces are barely tested. No measured case had a halogen, a precursor or a large ligand, or was on Mo or a compound.", "A random 75 early fragments were searched again, about three times as hard and from another seed. In rev-vdW-DF2 that found a state over 0.1 eV lower (3% of a mean formation energy) in 6 of them, by at most 0.8 eV. The larger ones among them had had about 50 to 65 starts on PET-MAD, where later ones have 112."], "first_starts_that_became_something_else_on_PET-MAD": {"SiFN(CH3)2* + F*": 11}, "formation_energy_eV": {"reaction": "2 CH4(g) + NH3(g) + SiH4(g) + 2 HF(g) → SiF2N(CH3)2* + 5.5 H2(g)", "rev-vdW-DF2": -2.76, "r²SCAN+rVV10": -2.96, "optB88-vdW": -2.91, "RPBE": -0.88, "range": "2.08 eV, 87% of their mean size (0.20 eV without RPBE)", "signs": "agree"}, "in_rev-vdW-DF2": {"bonded": "N to 1 Si; Si to 1 Pt and 1 Si", "bonds_to_the_slab_Å": {"N5–Si(s)": [1.93], "Si10–Pt(s)": [2.34], "Si10–Si(s)": [2.82]}, "own_bonds_Å": {"C1–N5": 1.49, "N5–C6": 1.5, "N5–Si10": 1.91, "Si10–F11": 1.61, "Si10–F12": 1.61}, "bader_charge_e": 0.01, "bader_charges_e": {"C1": 0.28, "N5": -1.52, "C6": 0.27, "Si10": 2.46, "F11": -0.86, "F12": -0.86}, "work_function_eV": {"clean": 5.07, "with_it": 4.58}, "d_band_centre_of_the_bonded_atoms_when_clean_eV": -3.52, "largest_move_of_a_slab_atom_Å": 0.23, "poses_and_their_eV_above_it_on_the_structures_mesh": [["N to 1 Si; Si to 1 Pt and 1 Si", 0.0], ["N to 1 Si; Si to 1 Si", 0.01], ["N to 1 Si; Si to 1 Pt", 0.07], ["N to 1 Si; Si to 1 Pt and 1 Si", 0.15]], "structure_Å": "C1 0.00 0.00 2.40; H2 -0.66 0.68 1.85; H3 -0.34 -0.07 3.44; H4 1.03 0.39 2.37; N5 -0.02 -1.36 1.78; C6 0.90 -2.26 2.54; H7 0.57 -2.33 3.58; H8 0.90 -3.27 2.09; H9 1.92 -1.86 2.49; Si10 -1.76 -2.10 1.54; F11 -1.83 -3.20 2.72; F12 -2.68 -0.91 2.10; Si(s) 0.43 -1.39 -0.09; Pt(s) -1.60 -2.64 -0.74"}, "run_times": ["a search for a fragment's poses with the learned potential PET-MAD (108 atoms): 738 s on 16 vCPUs (AMD EPYC).", "relaxations with a learned potential, and not DFT (108 atoms): 32 s on one shared H100.", "rev-vdW-DF2 relaxation of a slab, 6 runs (96 to 108 atoms): 43 to 430 s each on 16 vCPUs (AMD EPYC, Intel Xeon).", "rev-vdW-DF2 single point on a slab, with a search for lower electronic states, 4 runs (96 to 108 atoms): 25 to 617 s each on 16 vCPUs (AMD EPYC, Intel Xeon).", "r²SCAN+rVV10 single point on a slab, with a search for lower electronic states, 2 runs (96 to 108 atoms): 137 to 156 s each on 16 vCPUs (AMD EPYC).", "optB88-vdW single point on a slab, with a search for lower electronic states, 2 runs (96 to 108 atoms): 42 to 47 s each on 16 vCPUs (AMD EPYC).", "RPBE single point on a slab, with a search for lower electronic states, 2 runs (96 to 108 atoms): 25 to 31 s each on 16 vCPUs (AMD EPYC).", "rev-vdW-DF2 force constants of an adsorbate by finite differences in the DFT code, 2 runs (108 atoms): 1,882 to 2,221 s each on 16 vCPUs (Intel Xeon)."]}